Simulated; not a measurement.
{"formula": "SbS2", "space_group": "C2/m", "property": "Bader charges", "method": {"name": "r²SCAN+rVV10, with Bader's analysis of the density", "program": "our DFT code", "known_error": "In our tests on over 100 crystals, our DFT code's and VASP's mean charges of an element differed by 0.01 e in the median, and by about 0.3 e at most, in perchlorates, where our DFT code's match a calculation with all the electrons."}, "notes": ["Sites are numbered by element in the order of the structure's list, and are given only where an element's atoms differ by 0.05 e or more.", "A Bader charge is not an oxidation state: in a salt it's usually smaller, and in an alloy it also counts how the atoms share the space.", "Our own script averages the atoms' charges, and gives any maximum of the density on a bond between two like atoms of a non-metal or metalloid to those atoms.", "The values leave out spin–orbit coupling.", "The remaining notes are on the crystal's structure and ground state.", "The gap in r²SCAN+rVV10 is typically 20 to 30% too narrow, by our tests."], "structure": {"cell": {"a": 15.302, "b": 3.91, "c": 11.586, "beta": 124.03}, "sites": [["Sb", "4i", 0.1174, 0, 0.4148], ["Sb", "4i", 0.1868, 0, 0.0783], ["S", "4i", 0.168, 0, 0.8527], ["S", "4i", 0.2874, 0, 0.6442], ["S", "4i", 0.4187, 0, 0.4486], ["S", "4i", 0.4686, 0, 0.0597]], "relaxed_in": "r²SCAN+rVV10", "starting_structure": "a calculated one from the Open Quantum Materials Database"}, "values": {"mean_charges_e": {"Sb": 1.27, "S": -0.64}, "charges_of_unlike_sites_e": {"S1": -0.83, "S2": -0.84, "S3": -0.43, "S4": -0.45}, "mean_basin_volumes_Å3": {"Sb": 22.2, "S": 24.8}}, "ground_state": {"method": "r²SCAN+rVV10", "program": "our DFT code", "energy_above_hull_meV_per_atom": 7, "magnetic_order": "none"}, "run_times": {"this_property": ["Our DFT code, r²SCAN+rVV10 single point with Bader charges (12 atoms, 144 k-points): 10 s on 16 vCPUs (AMD EPYC)."]}}